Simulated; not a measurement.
{"formula": "SrSnO3", "space_group": "Pnma", "property": "point defect", "of": {"defect": "interstitial H"}, "method": {"name": "DD-RSH-CAM supercell at one k-point, with the atoms held where r²SCAN left them after a search in PBEsol, and corrected for its size", "program": "VASP 6.6.1, with our DFT code for the band gap and the permittivities, and pydefect 0.10.1 for the correction", "known_error": "Hydrogen's levels were 0.13 eV from measured ones on average in eight semiconductors, though in wide gaps it came out deep where a shallow state is also seen."}, "notes": ["Charges from +1 to −1 were calculated, in a supercell of 80 atoms whose images lie 11.4 Å apart. There, at one mean-value k-point, away from Γ, VASP relaxed eleven defect structures with PBEsol, and then, with r²SCAN, the best at each charge that the defect held. A relaxation stops, often at its first step in the second functional, once it is predicted to gain under 4 meV more in the first or 8 meV in the second, and that gain is counted. One that runs out of steps may have up to 50 meV left. The size correction (after Kumagai and Oba) uses a static permittivity of 14.5 to 17.0 by axis.", "Only its likeliest places were calculated, so a lower one may have been missed. Only the nearest neighbours are listed, so longer bonds may be left out.", "The remaining notes are on the crystal's structure and ground state.", "The gap in r²SCAN is typically 20 to 30% too narrow, by our tests."], "caution": "Some of these results are doubtful; see the notes after them.", "values": {"host_band_gap_eV": 4.85, "stable_charges": [1, 0], "transition_levels": [{"charges": "+1/0", "above_valence_band_eV": 4.83, "below_conduction_band_eV": 0.02, "kind": "shallow donor"}]}, "structure": {"cell": {"a": 5.73, "b": 8.087, "c": 5.721}, "sites": [["Sr", "4c", 0.0268, 0.25, 0.4944], ["Sn", "4a", 0, 0, 0], ["O", "4c", 0.4865, 0.25, 0.5673], ["O", "8d", 0.2178, 0.5354, 0.7174]], "relaxed_in": "r²SCAN", "starting_structure": "a measured one from the Crystallography Open Database"}, "ground_state": {"method": "r²SCAN", "program": "our DFT code", "energy_above_hull_meV_per_atom": 0, "magnetic_order": "none"}, "notes_on_the_results": {"notes": ["VASP then ran DD-RSH-CAM on two of the defect's structures and on the perfect cell, with the atoms held. Those are the states that were stable in r²SCAN or might become so, and the hybrid hasn't tested any other charge. The valence-band top is the perfect cell's highest level, moved by r²SCAN's step from its k-point to the true top, and the gap of 4.9 eV is DD-RSH-CAM's by our DFT code. These values leave out spin–orbit coupling, which hardly changes the ground state's gap. DD-RSH-CAM's share of exact exchange falls from 100% at short range to 25% at long range, which is the inverse of the crystal's electronic permittivity, and is half way between at 0.3 Å.", "As the Fermi level rises through the gap, the defect's charge goes from +1 to 0. (+1/0) is shallow: no deeper state of its electron was found, and a hydrogen-like model with a calculated band mass of 0.36 free-electron masses binds it by roughly 0.02 eV. No negative state was found to be stable in the gap.", "Counting from the valence-band top, the study from r²SCAN's energies, in HSE06's gap of 3.5 eV, has (+1/0) shallow, about 0.02 eV from the conduction-band bottom by a hydrogen-like model.", "At a charge of +1, it has 1 O at 0.99 Å.", "In DD-RSH-CAM some of the charge is in a band at a charge of 0, so that state is left out.", "These further numbers aren't settled. A state at a charge of 0 isn't counted, since some of the charge is in a band. If it is counted, then by DD-RSH-CAM's own states, at +1 and 0, (+1/0) lies 0.22 eV inside the conduction band. The energy of so spread an electron depends on the cell. At its one k-point, the perfect crystal's lowest empty level lies 0.76 eV above the conduction-band bottom, and the electron gains up to 0.44 eV by exchange with itself.", "A shallow level's depth isn't the hybrid's own, since the model takes its mass and permittivity from the study in r²SCAN. In our tests on nine oxides of Zn, Cd or main-group metals, DD-RSH-CAM's gap was always wider than the measured one, by 0.7 eV on average. So this gap may be too wide, and levels may lie nearer one edge or both than is given."]}, "run_times": {"this_property": ["Our DFT code, r²SCAN DFPT permittivity and Born charges with their ground state (20 atoms, 72 k-points, further k-points of its own for the field's response): 45 s on 16 vCPUs (Intel Xeon).", "Our DFT code, RPA@r²SCAN dielectric matrix at one q-point with its ground state (20 atoms, 2 k-points, 1,106 empty bands, 150 eV screening cutoff): 18 s on 16 vCPUs (AMD EPYC).", "Our DFT code, DD-RSH-CAM single point (20 atoms, 32 k-points): 34 s on 16 vCPUs (AMD EPYC).", "Our DFT code, r²SCAN single point (20 atoms, 36 k-points): 25 s on 4 vCPUs (Intel Xeon Platinum 8259CL).", "Our DFT code, HSE06 single point (20 atoms, 32 k-points): 49 s on 16 vCPUs (AMD EPYC).", "Our DFT code, r²SCAN single point with band energies (20 atoms, 64 k-points, bands at 4 k-points): 11 s on 16 vCPUs (AMD EPYC).", "Our DFT code, r²SCAN DFPT Γ-point phonons, permittivity and Born charges with their ground state (20 atoms, 72 k-points, further k-points of its own for the field's response): 73 s on 16 vCPUs (Intel Xeon).", "pydefect, finite-size charge corrections, 13 runs: 2 to 3 s each on 4 vCPUs, summing to 29 s.", "Its runs, timed or not, include those on the perfect crystal, and the semilocal search for the defect's structures."]}}